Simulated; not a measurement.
{"formula": "C4H16Cl2CuN4O8", "space_group": "P-1", "property": "Bader charges", "method": {"name": "r²SCAN+U+rVV10 (U = 3 eV on Cu), with Bader's analysis of the density", "program": "our DFT code", "known_error": "In our tests on over 100 crystals, our DFT code's and VASP's mean charges of an element differed by 0.01 e in the median, and by about 0.3 e at most, in perchlorates, where our DFT code's match a calculation with all the electrons."}, "notes": ["Sites are numbered by element in the order of the structure's list, and are given only where an element's atoms differ by 0.05 e or more.", "A Bader charge is not an oxidation state: in a salt it's usually smaller, and in an alloy it also counts how the atoms share the space.", "Our own script averages the atoms' charges, and gives any maximum of the density on a bond between two like atoms of a non-metal or metalloid to those atoms.", "The remaining notes are on the crystal's structure and ground state.", "In our tests on ten oxides and oxychlorides of divalent Cu, the gap in r²SCAN with a U missed measured ones by 0.4 eV on average, and was from 1.0 too narrow to 0.4 too wide.", "r²SCAN+U+rVV10 can choose the wrong magnetic order, or give one to a crystal that really has none."], "caution": "The crystal's structure or ground state is in some doubt; see the notes after the results.", "structure": {"cell": {"a": 5.558, "b": 7.618, "c": 7.814, "alpha": 74.23, "beta": 79.66, "gamma": 75.75}, "sites": [["N", "2i", 0.1003, 0.2482, 0.903], ["N", "2i", 0.1116, 0.9541, 0.245], ["H", "2i", -0.0367, 0.3486, 0.9465], ["H", "2i", -0.0095, 0.0452, 0.3107], ["H", "2i", 0.089, 0.7409, 0.4869], ["H", "2i", 0.1377, 0.4306, 0.6433], ["H", "2i", 0.2609, 0.252, 0.9459], ["H", "2i", 0.2709, 0.6688, 0.298], ["H", "2i", 0.2852, 0.9798, 0.235], ["H", "2i", 0.2955, 0.1954, 0.6604], ["Cu", "1a", 0, 0, 0], ["C", "2i", 0.0999, 0.7598, 0.3426], ["C", "2i", 0.1249, 0.2861, 0.7058], ["O", "2i", 0.2533, 0.3481, 0.2535], ["O", "2i", 0.3463, 0.5754, 0.8429], ["O", "2i", 0.3929, 0.8422, 0.6099], ["O", "2i", 0.4349, 0.8394, 0.9066], ["Cl", "2i", 0.4809, 0.7247, 0.7752]], "relaxed_in": "r²SCAN+U+rVV10 (U = 3 eV on Cu)", "starting_structure": "a measured one from the Crystallography Open Database"}, "values": {"mean_charges_e": {"N": -1.12, "H": 0.24, "Cu": 1.09, "C": 0.33, "O": -1.05, "Cl": 3.29}, "charges_of_unlike_sites_e": {"H1": 0.43, "H2": 0.43, "H3": 0.06, "H4": 0.05, "H5": 0.44, "H6": 0.05, "H7": 0.43, "H8": 0.05}, "mean_basin_volumes_Å3": {"N": 12.2, "H": 4.8, "Cu": 10.2, "C": 7.8, "O": 15.8, "Cl": 5.4}}, "ground_state": {"method": "r²SCAN+U+rVV10", "program": "our DFT code", "energy_above_hull_meV_per_atom": 599, "magnetic_order": "ferromagnetic", "kind_of_order_is_decided_in_this_method": false}, "notes_on_the_results": {"notes": ["The remaining notes are on the crystal's structure and ground state.", "Its volume ends 8% smaller than in the measured structure from which it began. The calculation leaves out thermal and zero-point expansion.", "The lowest calculated mixture of competing phases rests on the fitted energy of Cu, with which that metal's compounds are usually off by 0.1 eV for each of its atoms, and seldom by over 0.3. Alloys and other metal-rich compounds of Cu are left out in r²SCAN+U+rVV10, and one of them might lower the mixture.", "The magnetic order is undecided, since the lowest states are too close to rank with confidence.", "The gap depends on the order: in r²SCAN+U+rVV10 and on the same k-points, another state, with opposed spins and no net moment, has a gap that is 0.06 eV wider."]}, "run_times": {"this_property": ["Our DFT code, r²SCAN+U+rVV10 single point with Bader charges (35 atoms, 144 k-points, spin-polarised): 1.8 min on 16 vCPUs (Intel Xeon)."]}}